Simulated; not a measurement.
{"formula": "AuRhSnS3", "space_group": "Cmcm", "property": "Bader charges", "method": {"name": "r²SCAN, with Bader's analysis of the density", "program": "our DFT code", "known_error": "In our tests on over 100 crystals, our DFT code's and VASP's mean charges of an element differed by 0.01 e in the median, and by about 0.3 e at most, in perchlorates, where our DFT code's match a calculation with all the electrons."}, "notes": ["Sites are numbered by element in the order of the structure's list, and are given only where an element's atoms differ by 0.05 e or more.", "A Bader charge is not an oxidation state: in a salt it's usually smaller, and in an alloy it also counts how the atoms share the space.", "Our own script averages the atoms' charges, and gives any maximum of the density on a bond between two like atoms of a non-metal or metalloid to those atoms.", "Electrons between the atoms, as in an electride, count as an atom's unless the density has a maximum there.", "The values leave out spin–orbit coupling."], "structure": {"cell": {"a": 3.596, "b": 14.917, "c": 9.133}, "sites": [["Au", "4c", 0, 0.3077, 0.25], ["Rh", "4a", 0, 0, 0], ["Sn", "4c", 0, 0.6686, 0.25], ["S", "4c", 0, 0.0435, 0.25], ["S", "8f", 0, 0.3953, 0.0249]], "relaxed_in": "r²SCAN", "starting_structure": "a calculated one from the Open Quantum Materials Database"}, "values": {"mean_charges_e": {"Au": -0.14, "Rh": 0.63, "Sn": 1.26, "S": -0.58}, "charges_of_unlike_sites_e": {"S1": -0.66, "S2": -0.55}, "mean_basin_volumes_Å3": {"Au": 26.8, "Rh": 14.2, "Sn": 18.5, "S": 21.0}}, "ground_state": {"method": "r²SCAN", "program": "our DFT code", "energy_above_hull_meV_per_atom": 88, "magnetic_order": "none"}, "run_times": {"this_property": ["Our DFT code, r²SCAN single point with Bader charges (12 atoms, 432 k-points): 14 s on 16 vCPUs (AMD EPYC)."]}}